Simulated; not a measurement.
{"formula": "Cu2(AsO4)Cl", "space_group": "P2_1/m", "property": "band gap and magnetic moments under pressure", "method": {"name": "r²SCAN, from cells of slightly less and more volume with the shape and atoms relaxed, at 0 K", "program": "dft", "known_error": "In our tests of r²SCAN on nine mostly stiff crystals without moments, the gap's dE/d ln V was on average 1.0 eV from the measured one and its dE/dP 7 meV per GPa, though a soft crystal's error per GPa can be many times that, and those tests say nothing of a magnet's slopes."}, "notes": ["The remaining notes are on the crystal's structure and ground state.", "r²SCAN can choose the wrong magnetic order, or give one to a crystal that really has none."], "caution": "The crystal's structure or ground state is in some doubt; see the notes after the results.", "values": {"gap_slope_with_pressure_meV_per_GPa": -70.1, "gap_slope_with_log_volume_eV": 4.37, "least_direct_gap_slope_with_log_volume_eV": 4.26, "log_moment_slope_with_log_volume": 0.16, "hydrostatic_bulk_modulus_GPa": 62.3}, "structure": {"cell": {"a": 5.259, "b": 6.696, "c": 6.388, "beta": 93.31}, "sites": [["Cu", "2a", 0, 0, 0], ["Cu", "2e", 0.3846, 0.25, 0.2427], ["As", "2e", 0.5369, 0.25, 0.7577], ["O", "2e", 0.3125, 0.25, 0.941], ["O", "2e", 0.3637, 0.25, 0.5335], ["O", "4f", 0.2695, 0.5453, 0.2139], ["Cl", "2e", 0.8484, 0.25, 0.2263]], "relaxed_in": "r²SCAN", "starting_structure": "a calculated one from the Materials Project"}, "ground_state": {"method": "r²SCAN", "program": "dft", "energy_above_hull_meV_per_atom": 34, "band_gap_eV": 0.77, "magnetic_order": "antiferromagnetic"}, "notes_on_the_results": {"notes": ["With 2% less and more volume (steps of 0.02 in ln V), and the shape and atoms relaxed, in the same magnetic order, the pressure changes by +1.31 and −1.18 GPa, which is a bulk modulus of 62.3 GPa. Each 1% of volume changes a by 0.68%, b by 0.19% and c by 0.16%, and the angles too.", "The r²SCAN gap changes by −90 meV when squeezed and by +85 meV when stretched, so dE/d ln V is 4.37 eV and dE/dP is −70.1 meV per GPa.", "The least direct gap changes by −87 meV when squeezed and by +83 meV when stretched, so its dE/d ln V is 4.26 eV and its dE/dP is −68.4 meV per GPa.", "The integral of the spin density's size, which is 0.24 μB per atom, changes by −0.35% when squeezed and by +0.30% when stretched, so d ln m/d ln V is 0.16.", "The remaining notes are on the crystal's structure and ground state.", "Without a U, the gap in r²SCAN of a compound with moments on an open d shell can be several times too narrow."]}, "run_times": {"this_property": ["r²SCAN relaxation in a fixed cell, 7 runs (32 atoms, 96 k-points, spin-polarised): from 35 s (1 step) to 92 s (5 steps) on 16 vCPUs (AMD EPYC), summing to 7.7 min.", "r²SCAN single point with band energies, 3 runs (32 atoms, 96 k-points, bands at 29 k-points, spin-polarised): 32 to 41 s each on 16 vCPUs (AMD EPYC), summing to 1.9 min.", "Together these used 2.6 vCPU-hours."]}}